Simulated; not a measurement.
{"step": "CH2CH* → CH2C* + H*", "face": "ScSi(010)", "about": "Part of a network of reactions for the thermal atomic layer deposition of ScSi on itself. The slab was cut from the crystal at rev-vdW-DF2's lattice (a = 3.975, b = 9.870, c = 3.658 Å), and is 7.6 Å thick, with its lowest 50% of atoms held and Sc and Si outermost. In rev-vdW-DF2 it had the lowest surface energy of 26 endings of 9 low-index faces that aren't polar, each in its smallest cell, at chemical potentials midway between those of the film's equilibria with its two neighbouring solids. In rev-vdW-DF2's tests of this slab with Cl, CO and an adatom, a finer k-mesh than the energies' moved an energy of adsorption by up to 0.01 eV (0.6%), a wider cell (where the site was the same) by 0.007 eV (0.3%), and more held layers by 0.02 eV (1.1%), where the percentages are of those energies' mean size. Its low work function can bring the program's warning of density in the vacuum, but 7.5 Å more vacuum moved the energies of HN(CH₃)₂, CH₃ and Br by at most 0.001 eV (0.1% of their binding).", "method": "Plane-wave PAW DFT in our DFT code. rev-vdW-DF2 made the structures and vibrations, from starts that learned potentials proposed, and r²SCAN+rVV10, optB88-vdW and RPBE are single points on those structures. optB88-vdW is close kin to rev-vdW-DF2, so their agreement shows little, and RPBE has no dispersion, so it binds large fragments too weakly. A star marks what is adsorbed. Each fragment is alone in its cell on a clean face, where a film that grows is crowded and rough. Energies are electronic, with no zero-point energy unless they say so. The slab is Sc32Si32, with its lowest 32 atoms held, in a cell of 1.16 nm² by 25 Å, with a dipole correction. Its k-mesh is 2×2 shifted for structures and 3×3 for energies, which are extrapolated from a Gaussian smearing of 0.2 eV. Each energy had a search for lower electronic states. rev-vdW-DF2's also tested for a magnet, and the other methods have spin only where it found one. Wavenumbers are with the slab held still, so by the reduced mass the stretch of a bond to one of its atoms is too low, by up to about half where that atom is much the lighter. Reactants and products are each at their lowest found, and apart, from runs that aren't among those timed here. Atoms count as bonded within 1.22 times the sum of their covalent radii plus 0.1 Å, and hollows of different stacking aren't told apart.", "search": "The learned potential PET-MAD began 18 scans and 40 guesses with the bonds half made, and refined the lowest, which it also tried at 24 other places. Another learned potential climbed from 32 copies of the lowest tops. DFT tried 2 of the lowest paths, and a lower one may exist. Moves between sites and conformers are taken to be faster than the step. One calculator jumped between all these structures, which is the likely cause of any warning on its trajectory's energy.", "known_errors": ["Against 15 barriers of small molecules on Ru, Rh, Ir and NiAl, derived from measurements (three are those of functionals that match molecular beams, one of them RPBE), the mean absolute error was 0.41 eV (46% of the mean size) in rev-vdW-DF2, 0.50 (55%) in r²SCAN+rVV10, 0.35 (39%) in optB88-vdW and 0.16 (18%) in RPBE. On average rev-vdW-DF2 put the 7 from the gas 0.56 eV (77%) too low, the 5 splittings on the surface 0.29 eV (31%) too low and the 3 recombinations 0.28 eV (22%) too high. In rev-vdW-DF2, 29 differences between them of over 0.2 eV (0.87 on average) were 58% off, and 86% had the right sign. So rev-vdW-DF2 missed our pass mark (0.2 eV and 25%, with differences under 50% off and 85% right in sign). RPBE met it. Trends between faces are barely tested. No measured case had a halogen, a precursor or a large ligand, or was on Mo or a silicide.", "A random 162 steps were searched again on PET-MAD alone, about three times as hard and from another seed. In rev-vdW-DF2 its top was over 0.1 eV lower (about 14% of a typical barrier) in 24, and that much higher in 11. Only 10 of the lower ones were converged saddles that lead to the products, and those were at most 0.5 eV lower.", "As a test of the program alone, VASP made r²SCAN+rVV10 single points on the same structures for 1099 steps of smaller fragments without spin. Its barriers differed from our DFT code's by a mean 0.004 eV (0.6% of their mean size), and by at most 0.03."], "outcome": "The top is a saddle that was converged on DFT's forces, with a negative curvature along its mode. DFT relaxations from its two sides gave the structures before and after it. Those could stop at 0.05 eV/Å, so either may be a shelf and no true minimum.", "top_above_the_reactants_eV": {"rev-vdW-DF2": 0.88, "r²SCAN+rVV10": 0.95, "optB88-vdW": 0.93, "RPBE": 1.16, "range": "0.28 eV, 29% of their mean size (0.07 eV without RPBE)"}, "reaction_energy_eV": {"rev-vdW-DF2": 0.12, "r²SCAN+rVV10": 0.11, "optB88-vdW": 0.12, "RPBE": 0.31, "range": "0.20 eV, 121% of their mean size (0.01 eV without RPBE)", "signs": "agree"}, "rates": {"about": "By transition-state theory, at kT/h over the highest in free energy of the top and the two sides, with no tunnelling, diffusion or count of equivalent paths. Where two fragments meet, a constant is per site, and is to be multiplied by both coverages. The adsorbate's atoms vibrate harmonically on a rigid slab, with imaginary modes and those under 50 cm⁻¹ raised to that, which understates the entropy of what is loosely bound.", "°C": [200, 300, 400], "forward": {"rev-vdW-DF2_zero_point_change_to_the_top_eV": -0.2, "rev-vdW-DF2_prefactor_over_the_top_at_300_°C_per_s": "4.4e+12", "log10_rate_constant_per_s": {"rev-vdW-DF2": [5.3, 6.6, 7.6], "r²SCAN+rVV10": [4.5, 6.0, 7.1], "optB88-vdW": [4.8, 6.2, 7.2], "RPBE": [2.3, 4.2, 5.5], "range": [3.0, 2.4, 2.1], "range_without_RPBE": [0.8, 0.6, 0.5]}}, "backward": {"rev-vdW-DF2_zero_point_change_to_the_top_eV": -0.02, "rev-vdW-DF2_prefactor_over_the_top_at_300_°C_per_s": "1.3e+13", "log10_rate_constant_per_s": {"rev-vdW-DF2": [5.2, 6.7, 7.7], "r²SCAN+rVV10": [4.4, 5.9, 7.0], "optB88-vdW": [4.7, 6.2, 7.3], "RPBE": [4.3, 5.9, 7.0], "range": [0.9, 0.8, 0.7], "range_without_RPBE": [0.8, 0.8, 0.7]}}}, "in_rev-vdW-DF2": {"apart": {"CH2CH*": "C to 2 Sc; C to 1 Sc", "CH2C*": "C to 3 Sc and 1 Si; C to 2 Sc; H to 1 Sc", "H*": "H to 2 Sc"}, "along_the_path": {"before": {"eV_against_the_top_on_the_structures_mesh": -0.74, "parting_C1–H2_Å": 1.13, "bonded": "C to 2 Sc and 1 Si; C to 2 Sc"}, "top": {"eV_against_the_top_on_the_structures_mesh": 0.0, "parting_C1–H2_Å": 1.79, "bonded": "C to 3 Sc and 1 Si; H to 2 Sc; C to 2 Sc; H to 1 Sc"}, "after": {"eV_against_the_top_on_the_structures_mesh": -0.59, "parting_C1–H2_Å": 2.96, "bonded": "C to 2 Sc and 1 Si; H to 2 Sc; C to 1 Sc"}}, "at_the_top": {"bonds_to_the_slab_Å": {"C1–Si(s)": [1.83], "C1–Sc(s)": [2.46, 2.55, 2.66], "H2–Sc(s)": [2.09, 2.13], "C3–Sc(s)": [2.54, 2.56], "H5–Sc(s)": [2.19]}, "own_bonds_Å": {"C1–C3": 1.4, "C3–H4": 1.1, "C3–H5": 1.13}, "bader_charge_e": -2.1, "bader_charges_e": {"C1": -1.27, "H2": -0.44, "C3": -0.3, "H4": 0.01, "H5": -0.11}, "work_function_eV": {"clean": 2.93, "with_it": 3.1}, "d_band_centre_of_the_bonded_atoms_when_clean_eV": 1.38, "largest_move_of_a_slab_atom_Å": 0.48, "wavenumbers_cm-1": "679i 136 167 287 353 423 526 743 843 936 1003 1263 1501 2567 2962", "structure_Å": "C1 0.00 0.00 0.92; H2 1.12 -1.33 1.36; C3 -0.86 0.56 1.87; H4 -0.48 1.09 2.76; H5 -1.86 0.12 2.16; Si(s) -0.04 -0.24 -0.90; Sc(s) -0.24 2.31 0.10; Sc(s) 2.42 -0.24 0.14; Sc(s) -2.52 -0.17 0.09; Sc(s) 0.25 -2.78 0.07"}}, "run_times": ["a search for a fragment's poses with the learned potential PET-MAD (69 atoms): 109 s on 16 vCPUs (AMD EPYC).", "a search for a step's saddles with the learned potential PET-MAD (69 atoms): 741 s on 16 vCPUs (AMD EPYC).", "rev-vdW-DF2 search for a saddle and its ends in our DFT code, with the learned potential PET-MAD choosing the steps (69 atoms): 502 s on 16 vCPUs (AMD EPYC).", "rev-vdW-DF2 relaxation of a slab in our DFT code (64 atoms): 66 s on 16 vCPUs (Intel Xeon).", "rev-vdW-DF2 single point on a slab in our DFT code, with a search for lower electronic states, 3 runs (64 to 69 atoms): 26 to 242 s each on 16 vCPUs (AMD EPYC, Intel Xeon).", "r²SCAN+rVV10 single point on a slab in our DFT code, with a search for lower electronic states, 2 runs (64 to 69 atoms): 99 to 329 s each on 16 vCPUs (AMD EPYC).", "optB88-vdW single point on a slab in our DFT code, with a search for lower electronic states, 2 runs (64 to 69 atoms): 34 to 56 s each on 16 vCPUs (AMD EPYC).", "RPBE single point on a slab in our DFT code, with a search for lower electronic states, 2 runs (64 to 69 atoms): 37 to 48 s each on 16 vCPUs (AMD EPYC, Intel Xeon).", "searches for saddles and their ends with a learned potential, and not DFT (69 atoms): 12 s on one shared H100.", "rev-vdW-DF2 force constants of an adsorbate by finite differences in our DFT code (69 atoms): 969 s on 16 vCPUs (AMD EPYC)."]}